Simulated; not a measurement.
{"formula": "CeYO2Te", "space_group": "I4mm", "property": "band gap", "method": {"name": "HSE06, without phonons or spin–orbit coupling", "program": "dft", "known_error": "We have no test on such magnets, and in our tests on 44 magnetic insulators of 3d metals HSE06 missed the measured gap by 0.7 eV on average."}, "notes": ["The least direct gap is taken within one spin.", "Spin–orbit coupling, which is left out, splits a partly filled f shell, and may change this gap markedly.", "Coordinates of k are in the reciprocal axes of the conventional cell.", "The remaining notes are on the crystal's structure and ground state.", "r²SCAN leaves the 4f electron of trivalent Ce at the Fermi level, which can make an insulator a metal. A partly filled 4f shell has several states in r²SCAN, and a calculation can end in one that is up to 0.1 eV per atom above the lowest.", "r²SCAN can choose the wrong magnetic order, or give one to a crystal that really has none."], "caution": "The crystal's structure or ground state is in some doubt; see the notes after the results.", "structure": {"cell": {"a": 3.999, "c": 12.736}, "sites": [["Ce", "2a", 0, 0, 0], ["Y", "2a", 0, 0, 0.3217], ["O", "4b", 0, 0.5, 0.4039], ["Te", "2a", 0, 0, 0.6622]], "relaxed_in": "r²SCAN", "starting_structure": "a calculated one from the Alexandria database"}, "values": {"band_gap_eV": 2.21, "gap_type": "between opposite spins", "valence_top_at": "zone-boundary point k = (0.5, 0, 0.5)", "conduction_bottom_at": "zone-boundary point k = (0.5, 0.5, 0)", "least_direct_gap_eV": 2.55, "least_direct_gap_at": "zone-boundary point k = (0.5, 0.5, 0)", "band_gap_with_spin_orbit_eV": null}, "ground_state": {"method": "r²SCAN", "program": "dft", "energy_above_hull_meV_per_atom": 13, "band_gap_eV": 0.55, "band_gap_with_spin_orbit_eV": 0.52, "magnetic_order": "ferromagnetic", "kind_of_order_is_decided_in_this_method": false}, "notes_on_the_results": {"notes": ["The valence top is in the minority spin, and the conduction bottom in the other.", "HSE06 with spin–orbit coupling isn't set up here for magnets. The change that the coupling makes in r²SCAN would leave a gap of 2.18 eV, but what it does to this partly filled shell there needn't hold in HSE06.", "The remaining notes are on the crystal's structure and ground state.", "The magnetic order is undecided, since an order that lay near or below parallel spins in rougher runs has no final run on this structure.", "A distortion to a lower symmetry strains the crystal by up to 0.2% and shifts atoms by up to 0.03 Å, which is averaged out in the structure that is given."]}, "run_times": {"this_property": ["HSE06 single point with band energies, with its SCF unconverged, 2 runs (5 atoms, 64 k-points, bands at 6 k-points, spin-polarised): 27 to 33 s each on 16 vCPUs (Intel Xeon).", "PBEsol+U single point, 3 runs (5 atoms, 36 k-points, spin-polarised): 11 to 50 s each on 4 vCPUs (Intel Xeon), summing to 77 s.", "PBEsol+U search for the lowest filling of the orbitals (5 atoms, 36 k-points, spin-polarised, light settings): 35 s on 4 vCPUs (Intel Xeon).", "HSE06 single point with band energies (5 atoms, 64 k-points, bands at 6 k-points, spin-polarised): 2.3 min on 16 vCPUs (Intel Xeon).", "Together these used 61 vCPU-minutes."]}}